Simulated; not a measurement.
{"formula": "Ba5(PO4)3F", "space_group": "P6_3/m", "property": "Bader charges", "method": {"name": "r²SCAN, with Bader's analysis of the density", "program": "our DFT code", "known_error": "In our tests on over 100 crystals, our DFT code's and VASP's mean charges of an element differed by 0.01 e in the median, and by about 0.3 e at most, in perchlorates, where our DFT code's match a calculation with all the electrons."}, "notes": ["A Bader charge is not an oxidation state: in a salt it's usually smaller, and in an alloy it also counts how the atoms share the space.", "Our own script averages the atoms' charges, and gives any maximum of the density on a bond between two like atoms of a non-metal or metalloid to those atoms.", "The remaining notes are on the crystal's structure and ground state.", "The gap in r²SCAN is typically 20 to 30% too narrow, by our tests."], "values": {"mean_charges_e": {"Ba": 1.67, "P": 3.85, "O": -1.59, "F": -0.85}, "mean_basin_volumes_Å3": {"Ba": 24.3, "P": 2.8, "O": 16.6, "F": 19.0}}, "structure": {"cell": {"a": 10.186, "c": 7.757}, "sites": [["Ba", "4f", "1/3", "2/3", 0.0001], ["Ba", "6h", 0.2597, 0.0193, 0.25], ["P", "6h", 0.0339, 0.6317, 0.25], ["O", "6h", 0.1194, 0.5417, 0.25], ["O", "6h", 0.4797, 0.3406, 0.25], ["O", "12i", 0.0812, 0.734, 0.0881], ["F", "2a", 0, 0, 0.25]], "relaxed_in": "r²SCAN", "starting_structure": "a calculated one from the Alexandria database"}, "ground_state": {"method": "r²SCAN", "program": "our DFT code", "energy_above_hull_meV_per_atom": 0, "magnetic_order": "none"}, "run_times": {"this_property": ["Our DFT code, r²SCAN single point with Bader charges (42 atoms, 80 k-points): 32 s on 16 vCPUs (AMD EPYC)."]}}